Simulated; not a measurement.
{"material": "Fm-3m Ni(110) on Pm-3m YPt₃(110)", "family": "joints between two conductors", "design": {"substrate": "YPt3", "film": "Ni", "fit": 1}, "method": "One abrupt interface between two stoichiometric slabs in vacuum, at 0 K, with the film strained to the substrate. Indices are on the axes of each space group's standard setting. Each crystal was relaxed beforehand in r²SCAN+rVV10 in VASP. The learned potential PET-MAD ranked its faces and endings, and with D3 chose the arrangement, and but for magnetic metals and some other magnets set the film's thinning and inner displacements and each slab's far face, which DFT holds as they are. r²SCAN+rVV10 in our DFT code (PAW, 480 eV, dipole correction) relaxed up to 6 Å on each side of the interface, and the same atoms of each slab alone, for up to three pairs of endings. The values are those of the pair with the highest work of separation less the cost of its two cuts, which is the potential's less what the bare slabs gain in DFT.", "check_against_measurements": {"summary": "The works were compared with published values for 30 pairs. The 6 pairs of solid elements, whose values rest on estimated surface energies, were 0.27 J/m² off (root mean square), but the 24 of a metal on a carbide, nitride or boride, mostly measured as liquid drops and then raised by 28% (the median by which the solid metals' calculated surface energies exceed their liquids' measured surface tensions), were 1.3 J/m² too high on average, and their differences hardly beat predicting none (1.15 against 1.26 J/m²). The work functions of 41 faces, nearly all of elements, were 0.31 eV off, and 0.11 eV too low on average. Works between other compounds, and the distance, are unchecked. About a fifth of the library was added after this comparison: most of its magnets, ordered alloys and semimetals, every crystal of over 24 atoms, and those with Pr, Nd or a noble gas.", "properties": {"work of separation": {"bar": "missed, with an error in a change of 1.18 J/m², against a bar of 0.45 and 1.44 for predicting no change", "least_change_taken_as_resolved": "1.45 J/m²"}, "contact potential": {"bar": "missed, with an error in a change of 0.41 eV, against a bar of 0.30 and 0.82 for predicting no change", "least_change_taken_as_resolved": "0.45 eV"}}}, "warnings": ["Nothing tests how far the two crystals would react in time, or whether this interface could be grown. Other faces, endings or oxygen contents can give very different values."], "substrate": {"formula": "YPt3", "space_group": "Pm-3m", "lattice_lengths_A": [4.088, 4.088, 4.088], "face": "(110)", "cells_in_the_ending": 1, "outer_planes_before_relaxing": "Pt₂, YPt at 1.4 Å, Pt₂ at 2.9 Å", "on_the_relaxed_bare_face": "each element's outermost atom lies at a depth of 0.0 Å for Pt and 1.2 Å for Y", "bare_work_function_eV": 4.91}, "film": {"formula": "Ni", "space_group": "Fm-3m", "lattice_lengths_A": [3.469, 3.469, 3.469], "face": "(110)", "cells_in_the_ending": 1, "outer_planes_before_relaxing": "Ni, Ni at 1.2 Å, Ni at 2.5 Å", "note": "The lattice lengths are the unstrained crystal's, and the bare levels the strained film's.", "bare_work_function_eV": 4.57}, "fit": "3 cells of Ni(110) on 1 of YPt₃(110), with [1-1-2] along [001], in 23.6 Å² and 46 atoms; the film is strained by −3.8% and −3.8% in the plane and +4.2% along its normal", "values": {"work_of_separation_J_per_m2": 4.15, "shortest_distance_across_A": 2.39, "contact_potential_eV": -0.34}, "standard_errors": {}, "definitions": {"work_of_separation_J_per_m2": "The energy to part the interface into two relaxed slabs, with the film still strained.", "shortest_distance_across_A": "The shortest distance between an atom of the substrate and one of the film.", "contact_potential_eV": "The film's work function less the substrate's, on the bare faces that join."}, "search": ["the learned potential PET-MAD, with D3's dispersion, relaxed 30 placings of 3 pairs of endings, and has a work of separation of 4.42 J/m² for this one", "YPt₃ ends, before relaxing and in one cell of its face, in Pt₂, YPt at 1.4 Å, Pt₂ at 2.9 Å", "in the search, ferromagnetic Ni kept its bulk's structure throughout"], "other_endings": ["in the same DFT with YPt₃ ending in Pt, YPt at 1.4 Å, Pt₂ at 2.9 Å (the cut goes through a plane of Pt₂, and leaves it partly filled, with Pt), which ranks 0.23 J/m² behind: contact potential +0.39 eV and work of separation 3.97 J/m², with a bare work function of 4.18 eV for YPt₃ and Ni–Pt nearest across (its joined cell's furthest atom, of Pt, moved 0.60 Å)", "in the same DFT with YPt₃ ending in YPt, Pt₂ at 1.4 Å, YPt at 2.9 Å, which ranks 0.87 J/m² behind: contact potential +1.37 eV and work of separation 3.28 J/m², with a bare work function of 3.20 eV for YPt₃ and Ni–Pt nearest across (its joined cell's furthest atom, of Pt, moved 1.99 Å; less sure, for a rearranged joined cell)"], "bonding": "shortest distance across 2.39 Å (Ni–Pt, the film's atom first); contacts within 1.17 times their covalent radii and 0.7 Å of both atoms' shortest: Ni–Pt 29.6 per nm² at 2.39–2.80 Å", "structure": {"cell_A": [[4.088, 0.0, 0.0], [0.0, 5.782, 0.0], [0.0, 0.0, 38.4]], "symbols": "Y Pt Pt Pt Y Pt Pt Pt Y Pt Pt Pt Y Pt Pt Pt Ni Ni Ni Ni Ni Ni Ni Ni Ni Ni Ni Ni Ni Ni Ni Ni Ni Ni Ni Ni Ni Ni Ni Ni Ni Ni Ni Ni Ni Ni", "substrate_atoms": 16, "positions_from_the_learned_potential_A": [[4.08, 0.0, 7.54], [0.0, 2.89, 7.76], [2.04, 1.42, 8.9], [2.04, 4.36, 8.89], [4.09, 2.89, 10.49], [0.0, 0.0, 10.38], [2.04, 4.35, 11.9], [2.04, 1.44, 11.9], [0.0, 5.78, 13.34], [4.09, 2.91, 13.38], [2.05, 1.48, 14.71], [2.04, 4.32, 14.83], [4.09, 2.9, 16.38], [0.0, 5.71, 16.2], [1.91, 4.42, 17.79], [2.08, 1.26, 17.35], [0.44, 2.48, 30.86], [2.48, 2.48, 29.58], [0.44, 2.48, 28.31], [1.12, 0.55, 27.03], [0.44, 2.48, 25.75], [2.48, 2.48, 24.47], [0.44, 2.48, 23.2], [2.48, 2.48, 21.92], [0.44, 2.48, 20.64], [2.48, 2.48, 19.37], [1.8, 4.4, 30.86], [3.84, 4.4, 29.58], [1.8, 4.4, 28.31], [2.48, 2.48, 27.03], [1.8, 4.4, 25.75], [3.84, 4.4, 24.47], [1.8, 4.4, 23.2], [3.84, 4.4, 21.92], [1.8, 4.4, 20.64], [3.84, 4.4, 19.37], [3.16, 0.55, 30.86], [1.12, 0.55, 29.58], [3.16, 0.55, 28.31], [3.84, 4.4, 27.03], [3.16, 0.55, 25.75], [1.12, 0.55, 24.47], [3.16, 0.55, 23.2], [1.12, 0.55, 21.92], [3.16, 0.55, 20.64], [1.12, 0.55, 19.37]], "relaxed_positions_A": [[4.08, 0.0, 7.54], [0.0, 2.89, 7.76], [2.04, 1.42, 8.9], [2.04, 4.36, 8.89], [4.09, 2.89, 10.49], [0.0, 0.0, 10.38], [2.04, 4.35, 11.9], [2.04, 1.44, 11.9], [-0.0, 5.78, 13.32], [4.08, 2.91, 13.39], [2.05, 1.49, 14.73], [2.03, 4.33, 14.84], [4.08, 2.89, 16.36], [-0.02, 5.73, 16.19], [1.92, 4.44, 17.8], [2.06, 1.27, 17.39], [0.44, 2.48, 30.82], [2.48, 2.48, 29.55], [0.44, 2.48, 28.27], [1.12, 0.55, 26.99], [0.44, 2.48, 25.71], [2.48, 2.48, 24.45], [0.44, 2.48, 23.19], [2.48, 2.48, 21.9], [0.43, 2.47, 20.65], [2.49, 2.5, 19.4], [1.8, 4.41, 30.82], [3.85, 4.41, 29.55], [1.8, 4.41, 28.27], [2.48, 2.48, 26.99], [1.8, 4.41, 25.71], [3.85, 4.41, 24.44], [1.81, 4.4, 23.17], [3.86, 4.41, 21.9], [1.83, 4.41, 20.6], [3.92, 4.36, 19.31], [3.16, 0.55, 30.82], [1.12, 0.55, 29.55], [3.16, 0.55, 28.27], [3.85, 4.41, 26.99], [3.16, 0.55, 25.71], [1.12, 0.55, 24.45], [3.16, 0.55, 23.19], [1.11, 0.55, 21.92], [3.15, 0.55, 20.64], [1.08, 0.56, 19.45]], "largest_force_eV_per_A": 0.036}, "run_times": ["structure search with the learned potential PET-MAD and D3 (46 atoms): 108 s on 16 vCPUs (AMD EPYC).", "r²SCAN+rVV10 relaxation of a slab in our DFT code, 7 runs (16 to 46 atoms): 27 to 340 s each on 16 vCPUs (AMD EPYC, Intel Xeon).", "r²SCAN+rVV10 single point of a slab in our DFT code, 7 runs (16 to 46 atoms): 14 to 312 s each on 16 vCPUs (AMD EPYC, Intel Xeon)."]}